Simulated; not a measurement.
{"formula": "BaCu3V2O8(OH)2", "space_group": "C2/m", "property": "effective masses", "method": {"name": "r²SCAN without spin–orbit coupling or phonons, as the bare bands' conductivity masses, averaged over each edge's carriers at 300 K", "program": "The DFT code and BoltzTraP2 26.3.1", "known_error": "We have no test on magnets or on bands as narrow as its electrons' and holes', whose masses depend strongly on the functional, and whose real carriers often hop as small polarons."}, "notes": ["A carrier's mass is the harmonic mean over directions.", "The distance to the next band is the least at one k-point, among the states within 0.1 eV of the edge.", "The moments are held in their order, which a real crystal may have lost at 300 K. Another order, even of nearly the same energy, can halve or double a heavy mass.", "Values are capped at 50 mₑ. A heavier mass is only rough, and the interpolation's noise can make it far too light.", "The remaining notes are on the crystal's structure and ground state.", "r²SCAN can choose the wrong magnetic order, or give one to a crystal that really has none."], "caution": "Some of these results are doubtful; see the notes after them.", "structure": {"cell": {"a": 10.162, "b": 5.954, "c": 7.878, "beta": 118.54}, "sites": [["Ba", "2a", 0, 0, 0], ["Cu", "2c", 0, 0, 0.5], ["Cu", "4f", 0.25, 0.25, 0.5], ["V", "4i", 0.4212, 0, 0.2308], ["O", "4i", 0.2108, 0, 0.623], ["O", "4i", 0.2845, 0, 0.2949], ["O", "4i", 0.3402, 0, 0.9891], ["O", "8j", 0.0299, 0.255, 0.3184], ["H", "4i", 0.2631, 0, 0.7695]], "relaxed_in": "r²SCAN", "starting_structure": "a measured one from the Crystallography Open Database"}, "values": {"electron_mass_mₑ": 17, "electron_masses_by_direction_mₑ": {"along b": 6.5, "at 11° from the normal to the bc plane": "over 50", "at 11° from c": "over 50"}, "electron_density_of_states_mass_mₑ": 12, "effective_density_of_conduction_states_at_300_K_per_cm3": 1.1e+21, "distance_to_the_next_conduction_band_of_its_spin_eV": 0.09, "hole_mass_mₑ": 6.1, "hole_masses_by_direction_mₑ": {"along a": 3.8, "along b": 4.5, "normal to the ab plane": "over 50"}, "hole_density_of_states_mass_mₑ": 7.3, "effective_density_of_valence_states_at_300_K_per_cm3": 5e+20, "distance_to_the_next_valence_band_of_its_spin_eV": 0.16}, "ground_state": {"method": "r²SCAN", "program": "dft", "energy_above_hull_meV_per_atom": 0, "magnetic_order": "antiferromagnetic"}, "notes_on_the_results": {"notes": ["Electrons: 6.45 mₑ along b, 60 at 11° from the normal to the bc plane and 410 at 11° from c, with a harmonic mean of 17.2. Their density-of-states mass, with all bands and valleys, is 12.5 mₑ. At the edge's own wavevector, the next band of its spin lies 0.15 eV higher. Among the states within 0.1 eV of the edge, that vertical distance falls to about 0.09 eV.", "Holes: 3.76 mₑ along a, 4.46 along b and 1100 normal to the ab plane, with a harmonic mean of 6.11. Their density-of-states mass, with all bands and valleys, is 7.31 mₑ. At the edge's own wavevector, the next band of its spin lies 0.36 eV lower. Among the states within 0.1 eV of the edge, that vertical distance falls to about 0.16 eV.", "The gap of these bands, 1.01 eV, is well under HSE06's, 3.48, but HSE06 can overstate the gaps of such compounds, so either may be the nearer.", "The magnetic cell is twice as large as the crystal's primitive cell. That folds the bands, so the next band can be the same one, brought from another wavevector.", "The remaining notes are on the crystal's structure and ground state.", "In its magnetic order, a distortion shifts atoms by up to 0.07 Å, which is averaged out in the structure that is given.", "Without a U, the gap in r²SCAN of a compound with moments on an open d shell can be several times too narrow."]}, "run_times": {"this_property": ["r²SCAN single point with band energies, 6 runs (36 atoms, 96 k-points, spin-polarised): from 73 s (bands at 39 k-points) to 3.8 min (bands at 259 k-points) on 16 vCPUs (AMD EPYC), summing to 16 min.", "BoltzTraP2, band interpolation and Boltzmann transport (36 atoms, 12 bands, 258 irreducible k-points): 5 s on 4 vCPUs (AMD EPYC).", "Together these used 4.2 vCPU-hours."]}}